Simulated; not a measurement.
{"formula": "Ba2AgInO4", "space_group": "P4/mmm", "property": "dielectric response", "method": {"name": "r²SCAN perturbation theory, at 0 K", "program": "dft", "known_error": "In our tests against measurements, in r²SCAN, electronic permittivities under 5, in transition metals' compounds, were typically 10% off (4 crystals), and static ones under 20 were 4% off (85, mostly measured at room temperature)."}, "notes": ["The indices and the reflectance, at normal incidence, hold well below the gap and above the vibrations, and the polarisability is by Clausius and Mossotti's relation. A single permittivity is a mean over directions, and the single index and the reflectance follow from the mean electronic permittivity. The principal indices are listed lowest first, and the birefringence is their spread.", "Tensors have x along a and y in the plane of a and b, and a Born tensor is that of the atom at its site's listed position, with a row for each direction of the field. An element's sites are numbered in the structure's order.", "The listed frequencies are harmonic, at Γ and transverse, with each degenerate set given once. Stability away from Γ wasn't calculated.", "The remaining notes are on the crystal's structure and ground state.", "r²SCAN puts Cu's and Ag's filled d levels too high, so such a compound's gap is typically 0.8 to 1.5 eV too narrow, and can close."], "caution": "Some of these results are doubtful; see the notes after them.", "values": {"static_permittivity": 19.6, "electronic_permittivity": 4.45, "ionic_permittivity": 15.2, "refractive_index": 2.11, "principal_refractive_indices": [2.079, 2.079, 2.172], "birefringence": 0.093, "reflectance_below_the_gap": 0.127, "electronic_polarisability_Å3_per_formula_unit": 19.0, "static_permittivity_tensor": [[23.3, 0, 0], [0, 23.3, 0], [0, 0, 12.2]], "electronic_permittivity_tensor": [[4.32, 0, 0], [0, 4.32, 0], [0, 0, 4.72]], "born_charges_e": [{"site": "Ag", "mean": 0.37, "tensor": [[-0.55, 0, 0], [0, -0.55, 0], [0, 0, 2.22]]}, {"site": "Ba", "mean": 2.72, "tensor": [[2.89, 0, 0], [0, 2.89, 0], [0, 0, 2.36]]}, {"site": "In", "mean": 3.5, "tensor": [[3.36, 0, 0], [0, 3.36, 0], [0, 0, 3.77]]}, {"site": "O1", "mean": -2.46, "tensor": [[-2.37, 0, 0], [0, -2.88, 0], [0, 0, -2.12]]}, {"site": "O2", "mean": -2.19, "tensor": [[-1.67, 0, 0], [0, -1.67, 0], [0, 0, -3.23]]}], "infrared_active_frequencies_cm-1": [71, 122, 125, 159, 172, 229, 305, 566, 660], "permittivity_that_each_adds": [6.26, 0.19, 3.23, 0.72, 0.75, 2.17, 1.31, 0.28, 0.23], "other_optical_frequencies_cm-1": [69, 115, 137, 204, 589], "highest_polar_longitudinal_frequency_cm-1": 691}, "structure": {"cell": {"a": 4.161, "c": 8.592}, "sites": [["Ag", "1a", 0, 0, 0], ["Ba", "2h", 0.5, 0.5, 0.2795], ["In", "1b", 0, 0, 0.5], ["O", "2e", 0, 0.5, 0.5], ["O", "2g", 0, 0, 0.2347]], "relaxed_in": "r²SCAN", "starting_structure": "a calculated one, made by putting other elements into a structure from the Materials Project or the Crystallography Open Database and relaxing it with the learned potential PET-OMat"}, "ground_state": {"method": "r²SCAN", "program": "dft", "energy_above_hull_meV_per_atom": 14, "magnetic_order": "none"}, "notes_on_the_results": {"notes": ["The k-mesh may be coarse for the vibrations. It wasn't refined further, since a small error in their forces would change the static permittivity by under 4%.", "Of the 15.2 that the ions add to the mean permittivity, 6.26 comes from the vibration at 71 cm⁻¹ (kinetic energy 63% Ag and 28% Ba), 3.23 from that at 125 cm⁻¹ (42% In, 26% O, 21% Ba and 11% Ag) and 2.17 from that at 229 cm⁻¹ (82% O and 18% In). The polar vibrations' mean frequency, weighted by what each adds and taken over inverse squares, is 98 cm⁻¹.", "The lowest optical vibration's kinetic energy is 97% Ba, and the highest one's 93% O.", "The structure's symmetry forbids piezoelectricity."]}, "run_times": {"this_property": ["r²SCAN DFPT Γ-point phonons, permittivity and Born charges with their ground state (8 atoms, 100 k-points, further k-points of its own for the field's response): 97 s on 4 vCPUs (Intel Xeon Platinum 8259CL)."]}}